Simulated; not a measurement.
{"formula": "Cu2ZnSnS4", "space_group": "I-42m", "property": "point defect", "of": {"defect": "Zn on Cu's site"}, "method": {"name": "r²SCAN supercell at one k-point, searched from several starting structures in PBEsol, corrected for its size, and set against HSE06's band edges", "program": "VASP 6.6.1, with our DFT code for the band edges and the permittivity, and pydefect 0.10.1 for the correction", "known_error": "This sort of defect wasn't checked systematically, but donors' levels deeper than 0.1 eV were 0.4 eV from measured ones on average, and anion vacancies' 0.6 eV; formation energies were 0.5 eV off for Schottky and Frenkel pairs, nearly all in halides, and a like calculation of neutral oxygen vacancies was 0.8 eV off."}, "notes": ["Charges from +1 to −1 were calculated, in a supercell of 48 atoms whose images lie 10.1 Å apart. There, at one mean-value k-point, away from Γ, VASP relaxed nine defect structures with PBEsol, and then, with r²SCAN, the best at each charge that the defect held. A relaxation stops, often at its first step in the second functional, once it is predicted to gain under 4 meV more in the first or 8 meV in the second, and that gain is counted. One that runs out of steps may have up to 50 meV left. The size correction (after Kumagai and Oba) uses a static permittivity of 10.5 to 11.2 by axis, from our DFT code's perturbation theory with r²SCAN. That functional gives this crystal a direct gap of only 0.33 eV, so the permittivity is a rough one, from a coarse k-mesh that avoids the points of high symmetry.", "Only the nearest neighbours are listed, so longer bonds may be left out.", "The remaining notes are on the crystal's structure and ground state.", "r²SCAN puts Cu's and Ag's filled d levels too high, so such a compound's gap is typically 0.6 to 1.1 eV too narrow, and can close."], "caution": "Some of these results are doubtful; see the notes after them.", "structure": {"cell": {"a": 5.404, "c": 10.855}, "sites": [["Cu", "4d", 0, 0.5, 0.25], ["Zn", "2a", 0, 0, 0], ["Sn", "2b", 0, 0, 0.5], ["S", "8i", 0.2424, 0.2424, 0.1328]], "relaxed_in": "r²SCAN", "starting_structure": "a calculated one from the Materials Project"}, "values": {"host_band_gap_eV": 1.16, "stable_charges": [1, 0], "transition_levels": [{"charges": "+1/0", "above_valence_band_eV": 1.14, "below_conduction_band_eV": 0.02, "kind": "shallow donor"}], "formation_energy_with_fermi_level_at_valence_band_top_eV": {"+1": -0.18, "0": 0.96}, "formation_energy_with_fermi_level_in_mid_gap_eV": 0.39, "growth_for_these_energies": {"favours_the_defect": "most", "chemical_potentials_from_elements_at_0_K_eV": {"Zn": -1.46, "Cu": -0.33}, "in_equilibrium_with": ["the phases into which the crystal would decompose, in its place", "solid SnS from the Materials Project", "solid ZnS from the Materials Project"]}}, "ground_state": {"method": "r²SCAN", "program": "our DFT code", "energy_above_hull_meV_per_atom": 5, "magnetic_order": "none"}, "notes_on_the_results": {"notes": ["Aligned by the mean electrostatic potential, HSE06's valence-band top lies 0.68 eV below r²SCAN's, and its conduction-band bottom 0.12 eV above r²SCAN's, whose gap is 0.35 eV with the supercell's settings. These values leave out spin–orbit coupling, which hardly changes the ground state's gap. Unless it is said below, a deep level stays put while those edges move, so its depth changes by that edge's shift.", "The level (+1/0) is shallow: no deeper state of its electron was found by a search that began in PBEsol, and a hydrogen-like model with a calculated band mass of 0.15 free-electron masses binds it by roughly 0.016 eV.", "At a charge of +1, it has 4 S at 2.33 Å, where Cu had 4 S at 2.30 Å.", "These energies put the crystal 5 meV per atom above its competing phases of other formulas, which is within the functional's error, so it is taken as level with them, which narrows the chemical potentials' range or fixes them.", "At a charge of −1 the extra electrons spread widely from each of the search's usual starting structures that settled in PBEsol, whose conduction band lies too low. So four distorted starting structures were relaxed again at a k-point where that band lies 0.22 eV higher. None gave a settled structure with those electrons localised in the gap. A DX centre isn't ruled out.", "With the Fermi level at the valence-band top, the formation energy is 3.15 eV at a charge of −1. By these runs that charge is never stable, and in a larger cell the defect may not keep it.", "With the Fermi level less than 0.18 eV above the valence-band top its energy is below zero, so it would form until it had pushed the Fermi level back.", "Another form of this crystal is 3 meV per atom lower, so this one may be unstable to a distortion that this supercell can't hold."]}, "run_times": {"this_property": ["Our DFT code, HSE06 single point with band energies (8 atoms, 5×5×5 k-mesh, bands at 1 k-point): 46 s on 16 vCPUs (AMD EPYC).", "Our DFT code, r²SCAN single point with band energies (8 atoms, 147 k-points, bands at 4 k-points): 7 s on 4 vCPUs (AMD EPYC).", "Our DFT code, r²SCAN DFPT permittivity and Born charges with their ground state (8 atoms, 75 k-points): 5.6 min on 4 vCPUs (AMD EPYC).", "Our DFT code, r²SCAN DFPT Γ-point phonons with their ground state (8 atoms, 75 k-points): 5.6 min on 16 vCPUs (AMD EPYC).", "pydefect, finite-size charge corrections, 16 runs: 2 to 3 s each on 4 vCPUs (AMD EPYC), summing to 40 s.", "Its runs, timed or not, include those on the perfect crystal, and any on an element, but not those behind its hull of competing phases."]}}